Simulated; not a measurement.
{"formula": "BeTe", "space_group": "P6_3mc", "property": "point defect", "of": {"defect": "interstitial Be"}, "method": {"name": "HSE06 supercell at one k-point, with the atoms held where r²SCAN left them after a search in PBEsol, and corrected for its size", "program": "VASP 6.6.1, with our DFT code for the band gap and the permittivities, and pydefect 0.10.1 for the correction"}, "notes": ["Charges from +2 to −4 were calculated, in a supercell of 48 atoms whose images lie 10.3 Å apart. There, at one mean-value k-point, away from Γ, VASP relaxed 19 defect structures with PBEsol, and then, with r²SCAN, the best at each charge that the defect held. A relaxation stops, often at its first step in the second functional, once it is predicted to gain under 4 meV more in the first or 8 meV in the second, and that gain is counted. One that runs out of steps may have up to 50 meV left. The size correction (after Kumagai and Oba) uses a static permittivity of 7.9 to 8.3 by axis.", "Each charge's spin was chosen at a k-point that splits degenerate levels, and in PBEsol unless another came close there, so a higher one may be the true one. Only the nearest neighbours are listed, so longer bonds may be left out.", "The remaining notes are on the crystal's structure and ground state.", "The gap in r²SCAN is typically 20 to 30% too narrow, by our tests.", "With spin–orbit coupling a gap in r²SCAN is usually too narrow, so it needn't be nearer the real one than the gap without."], "caution": "Some of these results are doubtful; see the notes after them.", "values": {"host_band_gap_eV": 2.92, "stable_charges": [2, 1, 0, -1, -2], "transition_levels": [{"charges": "+2/+1", "above_valence_band_eV": 1.28, "below_conduction_band_eV": 1.63}, {"charges": "+1/0", "above_valence_band_eV": 1.62, "below_conduction_band_eV": 1.29}, {"charges": "0/-1", "above_valence_band_eV": 2.11, "below_conduction_band_eV": 0.81}, {"charges": "-1/-2", "above_valence_band_eV": 2.61, "below_conduction_band_eV": 0.31}]}, "structure": {"cell": {"a": 3.987, "c": 6.582}, "sites": [["Be", "2b", "1/3", "2/3", 0], ["Te", "2b", "1/3", "2/3", 0.3736]], "relaxed_in": "r²SCAN", "starting_structure": "a calculated one from the Materials Project"}, "ground_state": {"method": "r²SCAN", "program": "our DFT code", "energy_above_hull_meV_per_atom": 6, "magnetic_order": "none"}, "notes_on_the_results": {"notes": ["VASP then ran HSE06 on six of the defect's structures and on the perfect cell, with the atoms held. Those are the states that were stable in r²SCAN or might become so, and the hybrid hasn't tested any other charge. The valence-band top is the perfect cell's highest level, moved by r²SCAN's step from its k-point to the true top, and the gap of 2.9 eV is HSE06's by our DFT code. These values leave out spin–orbit coupling, which narrows the ground state's gap by 0.29 eV.", "As the Fermi level rises through the gap, the defect's charge goes from +2 to +1, then 0, then −1, then −2. (+2/+1) lies 1.28 eV above the valence-band top and 1.63 eV below the conduction-band bottom. (+1/0) lies 1.62 eV above the valence-band top and 1.29 eV below the conduction-band bottom. (0/−1) lies 2.11 eV above the valence-band top and 0.81 eV below the conduction-band bottom. (−1/−2) lies 2.61 eV above the valence-band top and 0.31 eV below the conduction-band bottom.", "Counting from the valence-band top, the study from r²SCAN's energies, in the same gap, has (+2/+1) at 1.22 eV; (+1/0) at 1.73 eV; (0/−1) at 2.08 eV; (−1/−2) at 2.70 eV; (−2/−3) at 2.91 eV.", "At a charge of +2, it has 1 Be at 2.14 Å and 4 Te at 2.37 to 2.55 Å. At a charge of +1, with one unpaired electron and 52% of the atoms' spin on one Be, it has 3 Be at 2.34 to 2.46 Å and 3 Te at 2.58 to 2.80 Å. At a charge of 0, it has 3 Be at 2.26 to 2.49 Å and 2 Te at 2.63 to 2.70 Å. At a charge of −1, with one unpaired electron and 50% of the atoms' spin on two Be, it has 4 Be at 2.08 to 2.37 Å and 2 Te at 2.35 to 2.48 Å, and one Be atom has moved 1.4 Å towards it. At a charge of −2, it has 4 Be at 2.07 to 2.29 Å and 1 Te at 2.31 Å, and one Be atom has moved 1.5 Å towards it.", "At a charge of −1 or −2 the defect has more electrons than its kind usually holds. The extra electrons may be trapped on the host's atoms beside it, and no run shows whether they would be lower if trapped far away.", "HSE06 often makes so wide a gap too narrow, by a few tenths of an eV or, in the widest, by over 2 eV, so levels may lie further from one edge or both than is given, and one just inside the true gap may be missed.", "The remaining notes are on the crystal's structure and ground state.", "The crystal lies 6 meV per atom above another structure of this formula, one from the Materials Project in space group F-43m."], "on_the_method": {"known_error": "This sort of defect wasn't checked systematically, but donors' levels deeper than 0.1 eV were 0.3 eV from measured ones on average, and anion vacancies' 0.5 eV."}}, "run_times": {"this_property": ["Our DFT code, r²SCAN single point (4 atoms, 144 k-points): 3 s on 4 vCPUs (AMD EPYC).", "Our DFT code, HSE06 single point (4 atoms, 144 k-points): 9 s on 16 vCPUs (AMD EPYC).", "Our DFT code, r²SCAN single point with band energies (4 atoms, 320 k-points, bands at 4 k-points): 8 s on 4 vCPUs (AMD EPYC).", "Our DFT code, r²SCAN DFPT Γ-point phonons, permittivity and Born charges with their ground state (4 atoms, 144 k-points, 600-point k-mesh for the density and further k-points of its own for the field's response): 31 s on 4 vCPUs (AMD EPYC).", "pydefect, finite-size charge corrections, 27 runs: 2 to 3 s each on 4 vCPUs, summing to 64 s.", "Its runs, timed or not, include those on the perfect crystal, and the semilocal search for the defect's structures."]}}